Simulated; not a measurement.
{"title": "Diffusion of Rh through MoSi₂, by Si vacancies", "series": ["Guests in MoSi₂, on the Si site", "Rh in silicides, on a non-metal's site"], "method": "Plane-wave PAW DFT in our DFT code, in a neutral periodic cell of the ideal crystal, of fixed size, at 0 K, with no zero-point energy or spin–orbit coupling. The learned potential PET-OMat-S 1.0 proposed starting structures, and gives none of the values. r²SCAN relaxed them with quicker settings: a 2×2×2 k-mesh, a smearing of 0.2 eV, coarser grids, larger cores for a host's late metals, and plane waves that fade out around 390 eV. r²SCAN's energies are single points at those structures, on a 5×5×5 mesh (interpolated from a coarser one) with that cutoff at 450 eV and a search for lower electronic and magnetic states, and are extrapolated from a smearing of 0.1 eV to none. PBEsol, RPBE and optB86b-vdW gave single points on the coarse mesh, with spin only where r²SCAN has moments and with those structures stretched to each one's own lattice, and take r²SCAN's correction for the mesh.", "search": "The potential found 17 forms and tried 52 paths between them. r²SCAN then made 11 relaxations, screened the saddles that could matter by single points, and made 4 climbing-image elastic bands, from bent starts. No saddle's vibrations were calculated. The search allows one vacancy, within 4.7 Å of the guest, and at most one host atom on a wrong site, so it leaves out clusters of vacancies. This is diffusion through the perfect lattice, while in a real film grain boundaries are often much faster.", "definitions": "The migration barrier is the highest saddle of the lowest path found on which the guest can travel without end, over the defect's lowest form. The pair has to travel as a whole, so the vacancy must also get round the guest, or leave it and come back. A binding energy is positive where the two attract. The activation energies are the highest saddle over the lone guest on its site, with and without the cost of making the vacancy, and hold at low temperature while few guests are paired. But where a vacancy costs less than the binding energy, most guests on these sites are paired in equilibrium, so the one with equilibrium vacancies counts from the pair, and equals the migration barrier. Clusters aren't allowed for. A guest that prefers another sort of site has to pay that difference too. A removed host atom goes to a reservoir at either of two limits. Each is where the host meets that pure element (body-centred cubic Mo; diamond-cubic Si) or, if that comes first, where the other element's vacancies cost nothing. Each method has its own limits, which are named as in r²SCAN. These are outer bounds, which ignore antisites, the host's other compounds and any that the guest would form. A relaxation volume is by how much the defect would swell the crystal at a fixed shape (which the bulk modulus also assumes), and directions are on the conventional cell's three axes.", "known_errors": "Against measurements, the main method's activation energies with equilibrium vacancies, taken at a pure element's chemical potential or midway between the two and not at these records' narrower limits, were 51% off on average (2.25 eV, and at worst 101% too high, for Mo in MoSi₂) for 10 cases in TiC, ZrC, NbC, NiAl, MoSi₂, TiSi₂, CoSi₂ and TiN, and 9 were too high. That misses our mark for the values. The other functionals erred alike. The cell's size and the search's limits explain a part. The rest, which wasn't tested, is probably that real samples are off stoichiometry, and diffuse by clusters of defects or along boundaries. So diffusion in a real film may be many decades faster. The barrier wasn't checked apart from the other terms. In tests, a final mesh 1.6 times as dense moved 9 barriers by 0.01 eV on average (0.4% of their size, and 0.03 eV at most), and 21 vacancies' formation energies by 0.03 eV on average (1.4% of their size, and 0.13 eV at most). Cells of twice the size moved 14 barriers by 0.09 eV on average (3.0% of their size, and 0.39 eV at most), and 12 vacancies' formation energies by 0.07 eV on average (2.3% of their size, and 0.29 eV at most). VASP in our DFT code's place moved 7 barriers by 0.01 eV on average (0.3% of their size, and 0.02 eV at most), and 4 vacancies' formation energies by 0.01 eV on average (0.3% of their size, and 0.02 eV at most). The search can miss a lower path or form. Of 53 routes that a test searched again, twice as hard and with other potentials, 4 ended with a saddle or a resting form over 0.1 eV lower, and 2 with one that much higher, by up to 23% of the barrier. Binding energies are less sure in proportion. The denser mesh moved 7 of them by 0.03 eV on average (9% of their size, and 0.06 eV at most), and the larger cells moved 10 by 0.04 eV (10%, and 0.14 eV at most).", "doubts": ["Some of these results are doubtful; see the notes after them."], "host": {"name": "MoSi₂", "structure": "tetragonal MoSi₂ type", "space_group": "I4/mmm (139)", "r²SCAN lattice constants, Å": [3.202, 3.202, 7.819], "r²SCAN bulk modulus, GPa": 219, "supercell": "192 sites, at least 15.01 Å from their images", "formation energy, eV per atom": {"r²SCAN": -0.47, "PBEsol": -0.6, "RPBE": -0.46, "optB86b-vdW": -0.46}, "r²SCAN mean Bader charges, e": {"Mo": 0.15, "Si": -0.08}, "r²SCAN chemical potentials, in eV from the pure elements'": {"Mo-rich": {"Si": -0.71}, "Si-rich": {"Mo": -1.41}}}, "values": {"migration barrier, eV": {"r²SCAN": 1.42, "PBEsol": 1.24, "RPBE": 1.16, "optB86b-vdW": 1.16}, "binding energy of the lowest pair, eV": {"r²SCAN": 1.08, "PBEsol": 0.85, "RPBE": 0.81, "optB86b-vdW": 0.83}, "activation energy at a fixed concentration of vacancies, eV": {"r²SCAN": 0.34, "PBEsol": 0.39, "RPBE": 0.35, "optB86b-vdW": 0.33}, "r²SCAN binding energy of a pair 4.52 Å apart, partly with the quicker settings, eV": -0.18, "directions": "That barrier is for travel within the (0 0 1) plane or any equivalent. A vacancy that goes further than 4.7 Å from the guest wasn't tried, and might open more directions at that barrier.", "migration barrier in all three dimensions (an upper bound), eV": {"r²SCAN": 3.4, "PBEsol": 3.24, "RPBE": 3.05, "optB86b-vdW": 3.06}, "agreement": "r²SCAN, PBEsol, RPBE and optB86b-vdW put the migration barrier from 1.16 to 1.42 eV, a spread of 18% of r²SCAN's value."}, "rates": {"about": "Each is log₁₀ of a rate in s⁻¹, as ν exp(−E/kT) with that functional's energy. ν is 4.9 THz, the frequency in a sine-shaped well of the limiting hop's r²SCAN height, length and mass. That leaves out the entropy and the number of equivalent hops, which can add two or more decades, and an error of 0.1 eV is 0.75 decades at 400 °C.", "one pair's passages over the highest saddle": {"100 °C": {"r²SCAN": -6.5, "PBEsol": -4.1, "RPBE": -3.0, "optB86b-vdW": -3.0}, "400 °C": {"r²SCAN": 2.1, "PBEsol": 3.4, "RPBE": 4.0, "optB86b-vdW": 4.0}, "800 °C": {"r²SCAN": 6.0, "PBEsol": 6.9, "RPBE": 7.2, "optB86b-vdW": 7.2}}}, "the lowest form, in r²SCAN": {"form": "The guest is on a site of Mo, 0.36 Å from its centre. Empty or shared site: Si (2.9 Å from the guest). An atom of Mo (2.6 Å from the guest) stands on a site of Si.", "guest's nearest atoms' distances, Å": {"Si": [2.4, 2.43, 2.51, 2.54, 2.56, 2.63, 2.66, 2.67], "Mo": [2.62, 3.04, 3.07]}, "guest's Bader charge, e": -1.05, "guest's Bader volume, Å³": 16.6, "guest's moment, μB": 0.0, "relaxation volume, Å³": -0.8, "atoms around the guest (x y z from it, Å)": "Si 1.53 -1.49 1.08; Si -0.12 0.16 2.43; Si -1.75 -1.45 1.05; Si 1.47 1.79 1.04; Si 1.45 -1.42 -1.57; Mo -1.29 1.34 -1.84; Si -1.64 -1.33 -1.56; Si -1.74 1.79 0.94; Si 1.37 1.68 -1.56; Mo -0.14 -3.02 -0.25; Mo 3.05 0.17 -0.25; Mo -3.34 0.19 -0.28; Mo -0.15 3.41 -0.28"}, "the highest saddle, in r²SCAN": {"on a hop in which": "an atom of Si moves 2.62 Å", "that atom's nearest atoms' distances, Å": {"Mo": [2.38, 2.46, 2.91, 3.04], "Rh": [2.44], "Si": [2.52, 2.64, 2.73, 3.08]}, "guest's nearest atoms' distances, Å": {"Si": [2.44, 2.53, 2.57, 2.62, 2.69, 3.1], "Mo": [2.57, 2.68, 2.69, 2.73, 2.8]}, "guest's Bader charge, e": -0.71, "guest's Bader volume, Å³": 15.7, "guest's moment, μB": 0.0, "relaxation volume, Å³": 2.9, "atoms around the guest (x y z from it, Å)": "Si -2.10 -1.00 0.76; Si -1.53 1.63 1.19; Mo 0.10 0.07 2.56; Si 1.68 -1.53 1.21; Si 1.68 1.63 1.18; Mo -1.48 -1.61 -1.54; Mo -1.46 1.70 -1.48; Si 0.10 0.05 -2.69; Mo 1.72 -1.54 -1.45; Mo 1.73 1.67 -1.43; Si 0.08 -3.09 -0.13; Si 0.11 3.25 -0.14; Si 3.28 0.06 -0.13"}, "path": {"about": "Energies here are r²SCAN's with the quicker settings, over form A, which is the lowest with the final ones. These hops can be repeated without end, and each round advances the guest by 1.6 Å along [1 0 0] on average.", "forms": {"A": {"energy, eV": 0.0, "form": "The guest is on a site of Mo, 0.36 Å from its centre. Empty or shared site: Si (2.9 Å from the guest). An atom of Mo (2.6 Å from the guest) stands on a site of Si."}, "B": {"energy, eV": 0.2, "form": "The guest lies off the sites, 1.31 Å from the nearest. Empty sites: Si (1.3 Å from the guest), Si (1.3 Å from the guest)."}, "C": {"energy, eV": 0.43, "form": "The guest is on a site of Si, 0.53 Å from its centre. Empty site: Si (2.1 Å from the guest)."}, "D": {"energy, eV": 1.05, "form": "The guest is on a site of Si, 0.37 Å from its centre. Empty site: Si (2.9 Å from the guest)."}}, "hops": [{"from": "B", "to": "C", "in which": "the guest moves 0.79 Å", "top, eV": 0.47}, {"from": "C", "to": "D", "in which": "an atom of Si moves 2.62 Å", "top, eV": 1.38}, {"from": "D", "to": "C", "in which": "an atom of Si moves 2.62 Å", "top, eV": 1.38}, {"from": "C", "to": "B", "in which": "the guest moves 0.79 Å", "top, eV": 0.47}]}, "notes_on_the_results": {"doubts": ["A host atom's hop limits the path, and atoms can take wrong sites well under its top. Cycles with two host atoms on wrong sites weren't tried, so the barrier is an upper bound.", "The host's atoms are arranged otherwise in the lowest pair than round the lone vacancy. The other methods take r²SCAN's choice for each, which may itself make their binding energies differ."]}, "run_times": ["r²SCAN relaxation of the perfect supercell, in our DFT code (192 atoms): 129 s on 16 vCPUs (AMD EPYC).", "r²SCAN single points at the full cutoff, on the fine mesh with a search for lower electronic states, and on the coarse mesh, in our DFT code, 6 runs (191 to 192 atoms): 674 to 3,982 s each on 32 vCPUs (AMD EPYC, Intel Xeon).", "single points in PBEsol, RPBE, optB86b-vdW, in our DFT code, 3 runs (191 to 192 atoms): 216 to 400 s each on 8 vCPUs (AMD EPYC).", "relaxations of a reference crystal or molecule in each functional, in our DFT code, 8 runs (1 to 8 atoms): 5 to 59 s each on 8 vCPUs (AMD EPYC).", "a search for forms and paths with the learned potential PET-OMat-S 1.0, which only proposes structures (191 atoms): 356 s on 8 vCPUs (Intel Xeon).", "a stretch of the search for the lowest path, which is many r²SCAN relaxations and elastic bands, in our DFT code, 3 runs (191 atoms): 1,192 to 4,051 s each on 16 vCPUs (AMD EPYC, Intel Xeon).", "single points in PBEsol, RPBE, optB86b-vdW, in our DFT code (191 atoms): 2,348 s on 16 vCPUs (Intel Xeon).", "a search for single sites' forms with the learned potential PET-OMat-S 1.0, which only proposes structures, 2 runs (191 to 192 atoms): 96 to 585 s each on 4 vCPUs (AMD EPYC).", "r²SCAN relaxations of one site, in our DFT code, 2 runs (191 to 192 atoms): 144 to 1,248 s each on 8 vCPUs (AMD EPYC, Intel Xeon)."]}